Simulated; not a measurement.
{"formula": "ThC", "space_group": "Fm-3m", "property": "the formation energy and the cohesive energy", "method": {"name": "the RPA on formation and cohesion, starting from the crystal as relaxed in r²SCAN", "program": "VASP 6.6.1", "as_run": ["VASP calculated the energy by the RPA, with exact exchange, on r²SCAN's orbitals, for the structure that r²SCAN relaxed, and moved no atom."], "by_quantity": ["formation energy: RPA"], "in_general": "Exact exchange plus correlation in the random-phase approximation (RPA), on r²SCAN's orbitals, for the relaxed crystal, its elements and most free atoms, without vibrations. It takes metals and magnets. In our tests it missed 41 measured formation enthalpies by 0.05 eV per atom on average, and r²SCAN by 0.07. Twelve light insulators' cohesive energies were 0.1 to 0.4 eV per atom below the measurements in Goldzak et al. (2022). VASP gives the exchange and correlation energies. In a second check, our DFT code repeats them for the crystal and most elements, but no free atom. Our own scripts combine and extrapolate runs with several cutoffs, k-meshes, boxes and frozen cores.", "caveats": ["The error is judged from the changes with the k-mesh and from tests against a second program. It leaves out the RPA's own error.", "The RPA's orbitals, r²SCAN's and not PBEsol's, were chosen here partly because they matched measured energies and volumes slightly better, in tests that may have included this crystal."]}, "notes": ["VASP calculated the energy by the RPA, with exact exchange, on r²SCAN's orbitals, for the structure that r²SCAN relaxed, and moved no atom.", "The error is judged from the changes with the k-mesh and from tests against a second program. It leaves out the RPA's own error. The calculations went as far as 216 k-points for ThC, with reduced cutoffs on the finest mesh."], "caution": "Some of these results are doubtful; see the notes after them.", "values": {"formation_energy_by_the_RPA_in_eV_per_atom": -0.39, "cohesive_energy_by_the_RPA_in_eV_per_atom": null}, "structure": {"cell": {"a": 5.364}, "sites": [["Th", "4a", 0, 0, 0], ["C", "4b", 0.5, 0.5, 0.5]], "relaxed_in": "r²SCAN", "starting_structure": "a calculated one from the Materials Project"}, "notes_on_the_results": {"notes": ["Formation energy by the RPA: −0.39 ± 0.31 eV per atom, from fcc Th (space group Fm-3m) and graphite (space group P6_3/mmc), whose energies were found beforehand. VASP has no atomic dataset made for an actinide's empty states, spin–orbit coupling is left out, and the error has a rough allowance for both. In our tests VASP's RPA missed the measured formation enthalpies of seven relaxed compounds of Th, U, Np and Pu by 0.20 eV per atom on average, mostly by binding them too weakly, and r²SCAN by 0.07. Solid Th and C are as r²SCAN+rVV10 relaxed them.", "r²SCAN itself gives a formation energy of −0.413 eV per atom.", "There is no cohesive energy by the RPA, since this set-up has no energy for a free atom of Th. r²SCAN itself gives a cohesive energy of 7.19 eV per atom."], "on_the_method": {"caveats": ["VASP has no atomic dataset made for an actinide's empty states, spin–orbit coupling is left out, and the error has a rough allowance for both. In our tests VASP's RPA missed the measured formation enthalpies of seven relaxed compounds of Th, U, Np and Pu by 0.20 eV per atom on average, mostly by binding them too weakly, and r²SCAN by 0.07."], "uncertainty_of_the_calculation": {"formation energy": "0.31 eV per atom"}}}, "run_times": {"this_calculation": ["Choice of k-meshes: 1 s on 4 vCPUs (AMD EPYC).", "VASP, r²SCAN ground state (2 atoms, 18×18×18 k-mesh): 41 s on 16 vCPUs (AMD EPYC).", "VASP, RPA@r²SCAN total energy with its ground state (2 atoms, 32 k-points, 540 eV cutoff, all bands, 360 eV response cutoff): 3.0 min on 16 vCPUs (Intel Xeon).", "VASP, RPA@r²SCAN total energy at reduced cutoffs with its ground state, 3 runs (2 atoms, 400 eV cutoff, bands to 194 eV, 132 eV response cutoff): from 33 s (32 k-points) to 2.5 min (6×6×6 k-mesh) on 16 vCPUs (AMD EPYC), summing to 4.2 min.", "Together these used 2.1 vCPU-hours."]}}